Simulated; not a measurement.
{"formula": "TlLaTeS", "space_group": "R-3m", "property": "band gap", "method": {"name": "HSE06, without phonons or spin–orbit coupling, but for the values that name the coupling", "program": "dft", "known_error": "In our tests on 150 semiconductors to which it gave 1 to 4 eV, HSE06 missed the measured gap by 0.3 eV on average, and was up to about 1 eV too narrow in ionic ones."}, "notes": ["The change that spin–orbit coupling makes to the gap is from HSE06 made self-consistent with it.", "In our tests on 16 gaps under 4 eV, HSE06 with the coupling was 0.2 eV narrower than measured on average, and it can be 1 eV narrower in an ionic crystal.", "Coordinates of k are in the reciprocal axes of the conventional cell."], "structure": {"cell": {"a": 4.692, "c": 41.762}, "sites": [["Tl", "6c", 0, 0, 0.197], ["La", "6c", 0, 0, 0.3774], ["Te", "6c", 0, 0, 0.0941], ["S", "6c", 0, 0, 0.3079]], "relaxed_in": "r²SCAN+rVV10", "starting_structure": "a calculated one from the Alexandria database"}, "values": {"band_gap_eV": 1.8, "gap_type": "indirect", "valence_top_at": "Γ", "conduction_bottom_at": "zone-boundary point k = (0, 0.5, 1)", "least_direct_gap_eV": 2.06, "least_direct_gap_at": "Γ", "band_gap_with_spin_orbit_eV": 1.67, "least_direct_gap_with_spin_orbit_eV": 1.76}, "ground_state": {"method": "r²SCAN+rVV10", "program": "dft", "energy_above_hull_meV_per_atom": 31, "band_gap_eV": 1.5, "band_gap_with_spin_orbit_eV": 1.39, "magnetic_order": "none"}, "run_times": {"this_property": ["HSE06 single point with band energies, 2 runs (8 atoms): 11 s (16 k-points, bands at 1 k-point) and 29 s (49 k-points, bands at 4 k-points) on 16 vCPUs (Intel Xeon).", "HSE06+SOC single point with band energies (8 atoms, 16 k-points, bands at 1 k-point): 84 s on 16 vCPUs (Intel Xeon).", "Together these used 33 vCPU-minutes."]}}